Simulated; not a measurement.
{"formula": "KMnP2Se7", "space_group": "P1", "property": "electric field gradients and quadrupole couplings", "method": {"name": "r²SCAN+rVV10", "program": "dft", "known_error": "In our tests on 74 crystals, none a known magnet or with a U, 83 quadrupole couplings lay typically 10% from the measured ones, but small ones can be far off, and in four salts with nearly degenerate d orbitals Fe's Mössbauer splittings were mostly 1.6 to 3 times too large."}, "notes": ["The gradients are for atoms at rest. Vzz is the tensor's principal value of largest size. A coupling is the size of eQVzz/h, for the isotope's tabulated quadrupole moment Q (Stone, IAEA, INDC(NDS)-0833, 2021). A site's number counts its element's sites in the structure's order.", "The gradients are those of the magnetic state, whose order, uneven filling of the orbitals or slight distortion can give a site a gradient or an asymmetry that the structure's symmetry forbids. Where it makes a site's atoms differ, the largest is given. An NQR line leaves out the hyperfine field of that order, which would split it.", "The remaining notes are on the crystal's structure and ground state.", "r²SCAN+rVV10 can give a metal moments that are too large, or that the real one lacks, and can choose the wrong order."], "caution": "The crystal's structure or ground state is in some doubt; see the notes after the results.", "values": {"sites": {"K": {"Vzz_1e21_V_per_m2": -1.07, "asymmetry": 0.24, "isotope": "39K", "quadrupole_coupling_size_MHz": 1.56, "highest_NQR_line_MHz": 0.79}, "Mn": {"Vzz_1e21_V_per_m2": 1.14, "asymmetry": 0.17, "Vzz_axis": "at 39° to its shortest bond (to Se)", "isotope": "55Mn", "quadrupole_coupling_size_MHz": 9.09, "highest_NQR_line_MHz": 2.71}, "P1": {"Vzz_1e21_V_per_m2": 1.88, "asymmetry": 0.45}, "P2": {"Vzz_1e21_V_per_m2": 2.78, "asymmetry": 0.69}, "Se1": {"Vzz_1e21_V_per_m2": 40.2, "asymmetry": 0.74}, "Se2": {"Vzz_1e21_V_per_m2": 43.7, "asymmetry": 0.44}, "Se3": {"Vzz_1e21_V_per_m2": 47.2, "asymmetry": 0.3}, "Se4": {"Vzz_1e21_V_per_m2": -48.7, "asymmetry": 0.46}, "Se5": {"Vzz_1e21_V_per_m2": 40.9, "asymmetry": 0.7}, "Se6": {"Vzz_1e21_V_per_m2": 45.4, "asymmetry": 0.32}, "Se7": {"Vzz_1e21_V_per_m2": 38.5, "asymmetry": 0.57}}}, "structure": {"cell": {"a": 6.333, "b": 6.845, "c": 6.86, "alpha": 97.04, "beta": 94.18, "gamma": 95.4}, "sites": [["K", "1a", 0, 0, 0], ["Mn", "1a", 0.3646, 0.6147, 0.3628], ["P", "1a", 0.3135, 0.0719, 0.503], ["P", "1a", 0.4656, 0.4713, 0.9064], ["Se", "1a", 0.0832, 0.8112, 0.5037], ["Se", "1a", 0.1286, 0.309, 0.4335], ["Se", "1a", 0.1494, 0.5302, 0.9843], ["Se", "1a", 0.4835, 0.1394, 0.8161], ["Se", "1a", 0.5396, 0.9503, 0.3065], ["Se", "1a", 0.6207, 0.6471, 0.704], ["Se", "1a", 0.6637, 0.4799, 0.1889]], "relaxed_in": "r²SCAN+rVV10", "starting_structure": "a calculated one from the Open Quantum Materials Database"}, "ground_state": {"method": "r²SCAN+rVV10", "program": "dft", "energy_above_hull_meV_per_atom": 40, "magnetic_order": "ferromagnetic"}, "notes_on_the_results": {"notes": ["By Löwdin's projections, Mn's d orbitals hold 5.37 electrons, and dxy + dx²−y² − (dxz + dyz)/2 − dz² is +0.08, with z along the axis of Vzz. These counts move charge from anions to cations, so they compare only between sites with like neighbours, and to about 0.03 electron. A positive imbalance makes Vzz more positive, but uneven p orbitals, which aren't counted, often outweigh it.", "At K, P1, P2, Se1, Se2, Se3, Se4, Se5, Se6 and Se7, a coarser mesh of k-points may change the gradient by up to a quarter, or by 0.04 × 10²¹ V/m² where it is small.", "The remaining notes are on the crystal's structure and ground state.", "The crystal's relaxation began in space group C2 with 11 atoms in the primitive cell, and didn't keep that symmetry.", "The ground state's bands, in r²SCAN+rVV10, touch or overlap only slightly, and that functional can close a real gap."]}, "run_times": {"this_property": ["r²SCAN+rVV10 single point with electric field gradients, 2 runs (22 atoms, spin-polarised): 5.1 min (168 k-points) and 18 min (360 k-points) on 16 vCPUs.", "r²SCAN+rVV10 single point (22 atoms, 168 k-points, spin-polarised): 5.9 min on 16 vCPUs (Intel Xeon).", "Together these used 7.7 vCPU-hours."]}}